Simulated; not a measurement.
{"what": "the S 2p, Hf 4f, In 3d and O 1s XPS lines at a defect", "defect": "a vacancy of O", "passivant": "S", "place": "2.0 Å into the amorphous HfO₂ from interface 1, amorphous In₂O₃ under amorphous HfO₂", "stack": "amorphous HfO₂ on amorphous In₂O₃", "model": "The clean cell has 250 atoms and is 11.0 × 11.0 Å in the plane. It repeats 14 Å of amorphous In₂O₃ and 12 Å of amorphous HfO₂, with no vacuum. The periodic stack has 14 Å of amorphous In₂O₃ and 12 Å of amorphous HfO₂, with two abrupt interfaces and no hydrogen. Both glasses were melted and quenched together, with walls to keep their cations from mixing, on the learned potential NEP89, and then annealed on the learned potential PET-MAD, while a restraint kept the layers from polarising along the normal. This one was chosen from 8 that r²SCAN relaxed, by their energies, gaps, built-in fields and odd coordinations. r²SCAN aged it by keeping whichever of 420 local disturbances lowered it without ordering the glass further, and relaxed its atoms and its period at a fixed area. It is one model of many possible local structures.", "method": "XPS binding energies by ΔSCF in VASP 6.6.1, with plane waves to 420 eV and PAW potentials, in the screened hybrid HSE06, the meta-GGA r²SCAN and the GGA PBEsol, each self-consistent. A binding energy is the total energy with one core electron taken from one atom, less the ground state's, with the atoms held. The valence electrons relax about the hole. The hole is spherical and has no spin, and the other core electrons are frozen, so there are no multiplets, spin–orbit splittings, satellites or widths. The structures were relaxed beforehand in our DFT code's HSE06. The runs have the one k-point (¼, ¼, ¼). The electron leaves the cell, and the hole's periodic images are removed by this study's own solution of Komsa and Pasquarello's model, with the layers' calculated optical permittivities. That leaves a lone hole at its nearest interface, with the thick layer on each side going on for ever, and with any layer of under 8.5 Å between them as it is. No layer has free carriers. The defect has the lowest form that a search found near its site, from starts that were built by rule or proposed by learned potentials. It's named as it was built, and its bonds show what it became. Only a few of the added and near atoms have a hole. Most near ones were picked for a bond to an added atom or for the largest change of their potential in our DFT code, so they aren't typical. Each charge has the spin that a search for lower electronic states found in our DFT code, and keeps it with the hole. Of the charges that stayed at the defect, those given are up to three that HSE06 has lowest as the Fermi level crosses the upper half of the gap of amorphous In₂O₃, with the one at its top, and the neutral one of a bare O vacancy. None under −4 was tried, and those over +4 only for some impurities and added protons. The defect's own images are removed by that model too, with static permittivities, and its cell is lined up with the clean stack at the far atoms. The PAW files are Hf_sv_GW, In_d, O and S_GW. VASP's warning from BRMIX comes once, as a charged cell's run starts from neutral atoms' densities, and is harmless there. Where mixing didn't settle, a run went on by direct minimisation, and any error from FEXCP is that first try's.", "known_errors": "Against measurements, this study's HSE06 values (r²SCAN's at metals) were off on average by 0.32 eV (28.4%) in 55 shifts of atoms at interfaces or defects (with the right sign in 50 of the 51 of 0.3 eV or more), 0.33 eV (12.1%) in 16 shifts between layers (with the right sign in 16 of the 16 of 0.3 eV or more) and 0.42 eV (42% of a typical shift of 1 eV) in 38 lines counted from another element's or from a metal's Fermi level. Our marks are 25% with nine right signs in ten for each of the first two groups, and 0.5 eV for the third. By those, the first misses. Without GeO₂'s values, whose miss led us to change Ge's PAW file, the first group was 0.29 eV (26.6%) off, and the first misses. 49 more measured values have no calculated one. A measured peak's assignment to a bonding is itself often inferred, and some were measured on another shell, as Ga's and Ge's 3d. Of the shifts in the first two groups, In's 2 were 0.20 eV (41%) off, too small; O's 12 were 0.50 eV (32.1%) off. As a test of the frozen core, HSE06's shifts between gas molecules were set against all-electron ΔSCF in PySCF: S 2p was, on average over 2 shifts, 0.52 eV (7%) too large; Hf 4f was, on average over 3 shifts, 0.29 eV (21%) too large; In 3d was, in one shift, within 0.01 eV (1%); O 1s was, on average over 15 shifts, 0.02 eV (1%) off. In r²SCAN, a cell of twice the area moved six shifts in three clean stacks by up to 0.04 eV (4% of a shift of 1 eV), and a 4 × 4 mesh of k-points by up to 0.01. A shift between two layers includes this model's interface dipole. Its error can only be judged from the band offsets, which have the functional's own error too. Over this study's defects the size checks average 0.02, 0.03 and 0.07 eV at charges 0, ±1 and ±2 (about 9, 3 and 6% of the initial-state changes), though far-reaching forms have none. At ±3 and ±4, where few have one, the correction for the defect's images averages 0.4 eV (25%). No higher charge has one, so those are the least sure. ", "notes": ["With the defect in charge +6, 37 bonds beyond the defect's own atoms have formed or broken, so the changes include a rearrangement of the stack. ", "With the defect in charge +2, 14 bonds beyond the defect's own atoms have formed or broken, so the changes include a rearrangement of the stack."], "conventions": "A shift is positive where the binding energy is higher, and counts from a layer's mean line in the clean stack: Hf 4f from that of the amorphous HfO₂ and In 3d and O 1s from that of the amorphous In₂O₃. A mean line is that of the layer's regular inner atoms, with their mean initial state and the mean screening of up to three of them. A shift's initial-state part is that of the core's Kohn–Sham level in the ground state, and its final-state part is the rest, which comes from how the hole is screened. Each binding energy is calculated as a difference from the same line in a gas, and put on an absolute scale by the measured S 2p₃/₂ at 170.2 eV in H₂S (as given in Jolly, Lawrence Berkeley Laboratory report LBL-2565, 1974) and O 1s at 539.9 eV in H₂O (as given in Huang, J. Chem. Theory Comput., 20, 7990, 2024). A shift uses no measured value. The valence edge of amorphous In₂O₃ is its bulk's, at the layer's middle in the clean stack, in each functional's own bands, and a crystal's includes spin–orbit coupling. Its distance from this cell's last filled level is our DFT code's, with r²SCAN's for PBEsol. A measurement from the Fermi level is higher by that level's height over the edge. An IAO charge is an atom's charge in our DFT code's intrinsic atomic orbitals, in HSE06, without the hole. Atoms keep their numbers in the clean stack. A depth counts from the plane that divides two layers, which an interface's own atoms can lie on either side of. Interface 1 is amorphous In₂O₃ under amorphous HfO₂. Interface 2 is amorphous In₂O₃ over amorphous HfO₂. Added atoms follow the last. A change is an atom's binding energy with the defect, less its own in the clean stack. Places in Å count from the defect's centre, with z across the layers. In the model of the images the defect is three Gaussian charges of either sign, at that centre and 4 Å above and below it, which add up to its own and are fitted to the far atoms' levels.", "mean_lines_of_the_clean_stack": [{"line": "In 3d", "layer": "amorphous In₂O₃", "inner_atoms": 30, "of_which_a_hole_counts_in_the_mean": 3, "shift_eV": "the zero", "In 3d binding energy from the valence edge of amorphous In₂O₃, less that of gaseous InCl₃ from the vacuum, eV": {"HSE06": -11.24, "r²SCAN": -10.57, "PBEsol": -10.33}, "standard_deviation_of_their_initial_state_shifts_in_PBEsol_eV": 0.19, "slope_of_the_layer's_initial_state_shifts_along_z_in_PBEsol_eV_per_nm": -0.18, "part of the line that is screening by the other layers, in the continuum model, eV": 0.0}, {"line": "O 1s", "layer": "amorphous In₂O₃", "inner_atoms": 43, "of_which_a_hole_counts_in_the_mean": 3, "shift_eV": "the zero", "O 1s binding energy from the valence edge of amorphous In₂O₃, eV": {"HSE06": 527.44, "r²SCAN": 528.15, "PBEsol": 528.51}, "standard_deviation_of_their_initial_state_shifts_in_PBEsol_eV": 0.33, "slope_of_the_layer's_initial_state_shifts_along_z_in_PBEsol_eV_per_nm": -0.18, "part of the line that is screening by the other layers, in the continuum model, eV": 0.0}, {"line": "Hf 4f", "layer": "amorphous HfO₂", "inner_atoms": 21, "of_which_a_hole_counts_in_the_mean": 3, "shift_eV": "the zero", "Hf 4f binding energy from the valence edge of amorphous In₂O₃, less that of gaseous HfF₄ from the vacuum, eV": {"HSE06": -11.4, "r²SCAN": -10.61, "PBEsol": -10.35}, "standard_deviation_of_their_initial_state_shifts_in_PBEsol_eV": 0.19, "slope_of_the_layer's_initial_state_shifts_along_z_in_PBEsol_eV_per_nm": 0.0, "part of the line that is screening by the other layers, in the continuum model, eV": 0.0}, {"line": "O 1s", "layer": "amorphous HfO₂", "inner_atoms": 40, "of_which_a_hole_counts_in_the_mean": 3, "shift_eV": {"HSE06": 0.18, "r²SCAN": 0.19, "PBEsol": 0.23}, "O 1s binding energy from the valence edge of amorphous In₂O₃, eV": {"HSE06": 527.63, "r²SCAN": 528.35, "PBEsol": 528.74}, "standard_deviation_of_their_initial_state_shifts_in_PBEsol_eV": 0.23, "slope_of_the_layer's_initial_state_shifts_along_z_in_PBEsol_eV_per_nm": 0.0, "part of the line that is screening by the other layers, in the continuum model, eV": 0.0}], "the_same_atoms_in_the_clean_stack": [{"atom": "Hf149", "place": "3.3 Å into the amorphous HfO₂ from interface 1", "bonds_angstrom": {"O190": 2.003, "O243": 2.01, "O93": 2.054, "O95": 2.09, "O218": 2.092, "O224": 2.406}, "iao_charge": 1.56, "Hf 4f shift, eV": {"HSE06": -0.34, "r²SCAN": -0.34, "PBEsol": -0.33}, "parts_of_PBEsol's_shift_eV": {"initial_state": -0.32, "final_state": -0.01}}, {"atom": "In31", "place": "0.7 Å into the amorphous HfO₂ from interface 1", "bonds_angstrom": {"O237": 2.051, "O56": 2.083, "O190": 2.105, "O191": 2.124, "O224": 2.143}, "iao_charge": 1.18, "In 3d shift, eV": {"HSE06": -0.12, "r²SCAN": -0.11, "PBEsol": -0.05}, "parts_of_PBEsol's_shift_eV": {"initial_state": -0.1, "final_state": 0.05}}, {"atom": "O197", "place": "1.7 Å into the amorphous HfO₂ from interface 1", "bonds_angstrom": {"Hf141": 1.954, "Hf139": 2.016, "Hf166": 2.635}, "bond_angles_degrees": [93, 118, 146], "iao_charge": -0.74, "O 1s shift, eV": {"HSE06": -0.47, "r²SCAN": -0.43, "PBEsol": -0.38}, "parts_of_PBEsol's_shift_eV": {"initial_state": -0.76, "final_state": 0.38}}], "with_the_defect": [{"charge": "+6", "net_spin_moment_mu_B": 0, "Fermi levels at which our DFT code's HSE06 has it lowest of the charges that stayed at the defect, in eV over the valence edge of amorphous In₂O₃ where that layer comes nearest, in a gap of 2.04 eV": [0.0], "place": "2.2 Å into the amorphous HfO₂ from interface 1", "new_bonds_angstrom": {"In2–O216": 2.31, "In8–O64": 2.31, "In17–O57": 2.22, "In29–O116": 2.44, "In31–O218": 2.46, "In31–S251": 2.68, "In35–O101": 2.46, "In38–O126": 2.24, "In38–O225": 2.45, "In48–O122": 2.31, "O55–Hf145": 2.58, "O95–Hf165": 2.33, "O119–Hf164": 2.12, "O130–Hf139": 2.24, "Hf134–O186": 2.11, "Hf138–O215": 2.55, "Hf139–O220": 2.09, "Hf139–O250": 2.38, "Hf146–O177": 2.74, "Hf149–O219": 2.26, "O197–S251": 1.51, "O204–S251": 1.51, "O243–S251": 1.5}, "broken_bonds_angstrom": {"In2–O79": 3.05, "In8–O239": 3.1, "In12–O220": 2.97, "In17–O126": 2.86, "In21–O113": 2.84, "In24–O68": 2.95, "In44–O130": 2.88, "In46–O225": 3.39, "O98–Hf169": 3.11, "O119–Hf157": 2.84, "O129–Hf147": 3.4, "Hf135–O187": 2.84, "Hf139–O243": 3.91, "Hf143–O186": 3.49, "Hf156–O243": 3.98, "Hf166–O197": 3.81, "Hf166–O204": 3.3, "Hf169–O183": 3.08}, "atoms_with_a_hole": [{"atom": "S251", "which": "added", "place": "2.2 Å into the amorphous HfO₂ from interface 1", "bonds_angstrom": {"O243": 1.499, "O197": 1.507, "O204": 1.511, "In31": 2.677}, "iao_charge": 1.81, "S 2p₃/₂ binding energy from the valence edge of amorphous In₂O₃, eV": {"HSE06": 166.56, "r²SCAN": 167.0, "PBEsol": 166.85}}, {"atom": "Hf149", "which": "3.1 Å from the defect's centre", "place": "3.6 Å into the amorphous HfO₂ from interface 1", "bonds_angstrom": {"O190": 2.016, "O93": 2.066, "O243": 2.078, "O95": 2.084, "O218": 2.085, "O219": 2.264}, "iao_charge": 1.52, "Hf 4f shift, eV": {"HSE06": 0.97, "r²SCAN": 0.93, "PBEsol": 0.86}, "parts_of_PBEsol's_shift_eV": {"initial_state": 0.93, "final_state": -0.07}, "change_eV": {"HSE06": 1.31, "r²SCAN": 1.27, "PBEsol": 1.19}, "parts_of_PBEsol's_change_eV": {"initial_state": 1.25, "final_state": -0.06}}, {"atom": "In31", "which": "bonded to the added S", "place": "0.9 Å into the amorphous HfO₂ from interface 1", "bonds_angstrom": {"O56": 2.067, "O237": 2.07, "O191": 2.181, "O190": 2.232, "O218": 2.459, "S251": 2.677}, "iao_charge": 1.1, "In 3d shift, eV": {"HSE06": 1.18, "r²SCAN": 1.14, "PBEsol": 1.09}, "parts_of_PBEsol's_shift_eV": {"initial_state": 1.15, "final_state": -0.06}, "change_eV": {"HSE06": 1.3, "r²SCAN": 1.25, "PBEsol": 1.15}, "parts_of_PBEsol's_change_eV": {"initial_state": 1.24, "final_state": -0.09}}, {"atom": "O197", "which": "bonded to the added S", "place": "1.5 Å into the amorphous HfO₂ from interface 1", "bonds_angstrom": {"S251": 1.507, "Hf139": 2.266, "Hf141": 2.348}, "bond_angles_degrees": [109, 118, 128], "iao_charge": -0.79, "O 1s shift, eV": {"HSE06": 3.63, "r²SCAN": 3.59, "PBEsol": 3.4}, "parts_of_PBEsol's_shift_eV": {"initial_state": 2.49, "final_state": 0.91}, "change_eV": {"HSE06": 4.1, "r²SCAN": 4.02, "PBEsol": 3.78}, "parts_of_PBEsol's_change_eV": {"initial_state": 3.24, "final_state": 0.54}}], "near_atoms_angstrom": {"S251": [0.0, 0.0, 0.0], "O243": [-0.65, -0.98, 0.93], "O197": [0.97, -0.86, -0.78], "O204": [0.8, 0.97, 0.84], "In31": [-2.11, 1.02, -1.29], "O237": [-1.18, -0.2, -2.69], "O218": [-2.48, 1.23, 1.13], "Hf149": [-2.67, -0.83, 1.39], "Hf145": [0.49, 3.09, -0.19], "O183": [3.03, -0.43, 0.86], "O191": [-0.75, 2.68, -1.65], "Hf139": [0.33, -1.64, -2.8], "O59": [1.24, -1.57, 2.71], "O190": [-3.24, -0.76, -0.54], "O207": [-0.63, 3.1, 1.39], "Hf134": [2.1, 0.3, 2.73], "Hf141": [2.69, -2.22, 0.06]}, "PBEsol's initial-state changes of the near atoms' lines, with no hole, eV": {"O243 1s": 2.92, "O197 1s": 3.24, "O204 1s": 2.9, "In31 3d": 1.24, "O237 1s": 0.91, "O218 1s": 1.07, "Hf149 4f": 1.25, "Hf145 4f": 1.0, "O183 1s": 1.15, "O191 1s": 1.06, "Hf139 4f": 0.75, "O59 1s": 0.27, "O190 1s": 1.34, "O207 1s": 0.86, "Hf134 4f": 1.29, "Hf141 4f": 1.27}}, {"charge": "+2", "net_spin_moment_mu_B": 0, "place": "2.6 Å into the amorphous HfO₂ from interface 1", "new_bonds_angstrom": {"In29–O116": 2.38, "In31–O218": 2.31, "In31–S251": 2.69, "O95–Hf165": 2.59, "O119–Hf164": 2.28, "Hf134–O186": 2.31, "Hf139–O220": 2.19, "Hf139–O250": 2.36, "Hf145–S251": 2.71, "Hf149–O219": 2.45, "Hf149–S251": 2.74, "O197–S251": 1.64}, "broken_bonds_angstrom": {"In24–O61": 2.78, "O129–Hf147": 3.02, "Hf139–O243": 3.05, "Hf143–O186": 3.32, "Hf166–O197": 3.83, "Hf169–O183": 3.14}, "atoms_with_a_hole": [{"atom": "S251", "which": "added", "place": "2.6 Å into the amorphous HfO₂ from interface 1", "bonds_angstrom": {"O197": 1.637, "In31": 2.693, "Hf145": 2.712, "Hf149": 2.738}, "iao_charge": 0.18, "S 2p₃/₂ binding energy from the valence edge of amorphous In₂O₃, eV": {"HSE06": 161.03, "r²SCAN": 161.6, "PBEsol": 161.88}}, {"atom": "Hf149", "which": "bonded to the added S", "place": "3.4 Å into the amorphous HfO₂ from interface 1", "bonds_angstrom": {"O243": 1.944, "O190": 2.036, "O93": 2.071, "O95": 2.207, "O218": 2.208, "O219": 2.454, "S251": 2.738}, "iao_charge": 1.43, "Hf 4f shift, eV": {"HSE06": -0.32, "r²SCAN": -0.31, "PBEsol": -0.31}, "parts_of_PBEsol's_shift_eV": {"initial_state": -0.18, "final_state": -0.13}, "change_eV": {"HSE06": 0.02, "r²SCAN": 0.03, "PBEsol": 0.02}, "parts_of_PBEsol's_change_eV": {"initial_state": 0.15, "final_state": -0.13}}, {"atom": "In31", "which": "bonded to the added S", "place": "1.1 Å into the amorphous HfO₂ from interface 1", "bonds_angstrom": {"O237": 2.084, "O56": 2.103, "O191": 2.143, "O190": 2.177, "O218": 2.307, "S251": 2.693}, "iao_charge": 1.1, "In 3d shift, eV": {"HSE06": 0.11, "r²SCAN": 0.12, "PBEsol": 0.14}, "parts_of_PBEsol's_shift_eV": {"initial_state": 0.22, "final_state": -0.08}, "change_eV": {"HSE06": 0.23, "r²SCAN": 0.22, "PBEsol": 0.19}, "parts_of_PBEsol's_change_eV": {"initial_state": 0.32, "final_state": -0.13}}, {"atom": "O197", "which": "bonded to the added S", "place": "1.7 Å into the amorphous HfO₂ from interface 1", "bonds_angstrom": {"S251": 1.637, "Hf139": 2.102, "Hf141": 2.294}, "bond_angles_degrees": [109, 122, 127], "iao_charge": -0.71, "O 1s shift, eV": {"HSE06": 2.0, "r²SCAN": 2.02, "PBEsol": 1.93}, "parts_of_PBEsol's_shift_eV": {"initial_state": 1.38, "final_state": 0.55}, "change_eV": {"HSE06": 2.47, "r²SCAN": 2.45, "PBEsol": 2.31}, "parts_of_PBEsol's_change_eV": {"initial_state": 2.14, "final_state": 0.17}}], "near_atoms_angstrom": {"S251": [0.0, 0.0, 0.0], "O197": [0.85, -1.03, -0.94], "In31": [-2.05, 0.98, -1.46], "Hf145": [0.78, 2.57, -0.38], "O243": [-1.41, -2.31, -0.37], "Hf149": [-2.39, -1.09, 0.79], "O218": [-2.54, 1.11, 0.79], "O204": [2.08, 1.8, 0.99], "O207": [-0.59, 2.84, 1.01], "O183": [2.99, -0.63, 0.51], "O59": [1.29, -1.65, 2.35], "O191": [-0.62, 2.51, -1.91], "Hf134": [2.22, 0.21, 2.33], "O237": [-1.28, -0.25, -2.95], "Hf139": [0.21, -1.61, -2.86], "O119": [0.38, 0.77, 3.31], "O95": [-2.03, -0.22, 2.78]}, "PBEsol's initial-state changes of the near atoms' lines, with no hole, eV": {"O197 1s": 2.14, "In31 3d": 0.32, "Hf145 4f": 0.04, "O243 1s": -0.35, "Hf149 4f": 0.15, "O218 1s": 0.28, "O204 1s": -0.03, "O207 1s": 0.22, "O183 1s": 0.39, "O59 1s": -0.17, "O191 1s": 0.3, "Hf134 4f": 0.49, "O237 1s": 0.38, "Hf139 4f": 0.36, "O119 1s": 0.64, "O95 1s": 0.14}}], "agreement_of_the_functionals_on_the_changes": {"margin": 0.1, "all methods": {"on_each_atom's_sign": {"agree": 5, "disagree": 0, "too_close_to_tell": 1}, "on_each_pair's_order": {"agree": 14, "disagree": 0, "too_close_to_tell": 1}}, "r²SCAN against HSE06": {"on_each_atom's_sign": {"agree": 5, "disagree": 0, "too_close_to_tell": 1}, "on_each_pair's_order": {"agree": 14, "disagree": 0, "too_close_to_tell": 1}, "mean_difference": -0.0317, "mean_absolute_difference_as_percent_of_the_mean_size": 2.2, "mean_absolute_difference_in_changes_between_atoms_as_percent_of_their_mean_size": 2.2}, "PBEsol against HSE06": {"on_each_atom's_sign": {"agree": 5, "disagree": 0, "too_close_to_tell": 1}, "on_each_pair's_order": {"agree": 14, "disagree": 0, "too_close_to_tell": 1}, "mean_difference": -0.132, "mean_absolute_difference_as_percent_of_the_mean_size": 8.4, "mean_absolute_difference_in_changes_between_atoms_as_percent_of_their_mean_size": 7.3}}, "median minutes for one hole on 32 CPUs, with each functional starting from the last one's orbitals": {"PBEsol": 8.7, "r²SCAN": 7.5, "HSE06": 55.0}, "run_times": ["single points of the ground state in VASP, in PBEsol, then r²SCAN, then HSE06, 3 runs (250 atoms): 4,768 to 5,364 s each on 32 vCPUs (AMD EPYC, Intel Xeon).", "single points with a core hole in VASP, in PBEsol, then r²SCAN, then HSE06, 23 runs (250 atoms): 2,867 to 7,631 s each on 32 vCPUs (AMD EPYC, Intel Xeon)."]}